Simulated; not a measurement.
{"formula": "C13H13OP", "space_group": "Pc", "property": "effective masses", "method": {"name": "r²SCAN+rVV10 without spin–orbit coupling or phonons, as the bare bands' conductivity masses, averaged over each edge's carriers at 300 K", "program": "The DFT code and BoltzTraP2 26.3.1"}, "notes": ["A carrier's mass is the harmonic mean over directions.", "The distance to the next band is the least at one k-point, among the states within 0.1 eV of the edge.", "Values are capped at 50 mₑ. A heavier mass is only rough, and the interpolation's noise can make it far too light.", "Coordinates of k are in the reciprocal axes of the conventional cell.", "The remaining notes are on the crystal's structure and ground state.", "In a crystal of molecules, the gap in r²SCAN+rVV10 was typically 35 to 45% narrower than by G₀W₀ in our tests."], "values": {"electron_mass_mₑ": 3.9, "electron_masses_by_direction_mₑ": {"along b": 2.4, "along c": 3.1, "normal to the bc plane": "over 50"}, "electron_density_of_states_mass_mₑ": 4.7, "effective_density_of_conduction_states_at_300_K_per_cm3": 2.6e+20, "conduction_bottom_at": "zone-boundary point k = (0.5, 0, 0)", "distance_to_the_next_conduction_band_eV": 0.0, "hole_mass_mₑ": 8.2, "hole_masses_by_direction_mₑ": {"along c": 4.8, "along b": 7.4, "normal to the bc plane": 47}, "hole_density_of_states_mass_mₑ": 9.2, "effective_density_of_valence_states_at_300_K_per_cm3": 7e+20, "valence_top_at": "near k = (0.39, 0.5, −0.44)", "distance_to_the_next_valence_band_eV": 0.0}, "structure": {"cell": {"a": 12.771, "b": 5.603, "c": 7.744, "beta": 108.87}, "sites": [["C", "2a", 0, 0.02, 0], ["C", "2a", 0.0185, 0.4025, 0.8701], ["C", "2a", 0.0638, 0.1846, 0.9437], ["C", "2a", 0.278, 0.2756, 0.6867], ["C", "2a", 0.3302, 0.446, 0.6124], ["C", "2a", 0.335, 0.0709, 0.7664], ["C", "2a", 0.4392, 0.414, 0.6188], ["C", "2a", 0.4441, 0.0386, 0.7725], ["C", "2a", 0.4974, 0.21, 0.7], ["C", "2a", 0.6164, 0.1774, 0.7138], ["C", "2a", 0.8454, 0.2899, 0.9105], ["C", "2a", 0.8908, 0.0709, 0.9834], ["C", "2a", 0.9093, 0.4552, 0.8541], ["H", "2a", 0.035, 0.1497, 0.5565], ["H", "2a", 0.0677, 0.4681, 0.3256], ["H", "2a", 0.1488, 0.1404, 0.9569], ["H", "2a", 0.1934, 0.3046, 0.6833], ["H", "2a", 0.2867, 0.3939, 0.0505], ["H", "2a", 0.2955, 0.0642, 0.3249], ["H", "2a", 0.4793, 0.4516, 0.0609], ["H", "2a", 0.4882, 0.1225, 0.3318], ["H", "2a", 0.6326, 0.2276, 0.5878], ["H", "2a", 0.6435, -0.0069, 0.7493], ["H", "2a", 0.6919, 0.2747, 0.0528], ["H", "2a", 0.8412, 0.0597, 0.5263], ["H", "2a", 0.8737, 0.3739, 0.3004], ["P", "2a", 0.7051, 0.3661, 0.8906], ["O", "2a", 0.6828, 0.3721, 0.3656]], "relaxed_in": "r²SCAN+rVV10", "starting_structure": "a measured one from the Crystallography Open Database"}, "ground_state": {"method": "r²SCAN+rVV10", "program": "dft", "energy_above_hull_meV_per_atom": 141, "magnetic_order": "none"}, "notes_on_the_results": {"notes": ["Electrons, whose edge lies at the zone-boundary point k = (0.5, 0, 0): 2.38 mₑ along b, 3.06 along c and 73 normal to the bc plane, with a harmonic mean of 3.94. Their density-of-states mass, with all bands and valleys, is 4.72 mₑ. At the edge's own wavevector, the next band lies 0.26 eV higher. Among the states within 0.1 eV of the edge, that vertical distance falls to zero.", "The remaining notes are on the crystal's structure and ground state.", "Its volume ends 8% smaller than in the measured structure from which it began. The calculation leaves out thermal and zero-point expansion."], "on_the_method": {"known_error": "We have no test on crystals of molecules or on bands as narrow as its electrons' and holes', whose masses depend strongly on the functional, and whose real carriers often hop as small polarons."}}, "run_times": {"this_property": ["r²SCAN+rVV10 single point with band energies, 5 runs (56 atoms, 18 k-points): from 19 s (bands at 36 k-points) to 1.9 min (bands at 320 k-points) on 16 vCPUs (AMD EPYC), summing to 6.4 min.", "BoltzTraP2, band interpolation and Boltzmann transport (56 atoms, 6 bands, 477 irreducible k-points): 4 s on 4 vCPUs (AMD EPYC).", "Together these used 1.7 vCPU-hours."]}}